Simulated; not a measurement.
{"formula": "YAgTe2", "space_group": "C2", "property": "electric field gradients and quadrupole couplings", "method": {"name": "r²SCAN+rVV10", "program": "dft", "known_error": "In our tests on 74 crystals, 83 quadrupole couplings of various elements lay typically 10% from the measured ones, and within 25% four times in five, though small ones can be far off."}, "notes": ["The gradients are for atoms at rest. Vzz is the tensor's principal value of largest size. A site's number counts its element's sites in the structure's order.", "Spin–orbit coupling is left out, which can move the gradients at and beside Te. In our tests it moved some heavy elements' by next to nothing, and Bi's in Bi₂Se₃ by over half.", "The remaining notes are on the crystal's structure and ground state.", "r²SCAN+rVV10 puts Cu's and Ag's filled d levels too high, so such a compound's gap is typically 0.6 to 1.1 eV too narrow, and can close."], "caution": "Some of these results are doubtful; see the notes after them.", "values": {"sites": {"Ag": {"Vzz_1e21_V_per_m2": 6.21, "asymmetry": 0.81, "Vzz_axis": "at 74° to its shortest bond (to Te)"}, "Y": {"Vzz_1e21_V_per_m2": -2.04, "asymmetry": 0.43}, "Te1": {"Vzz_1e21_V_per_m2": 13.0, "asymmetry": 0.35}, "Te2": {"Vzz_1e21_V_per_m2": 13.2, "asymmetry": 0.18}}}, "structure": {"cell": {"a": 13.876, "b": 6.092, "c": 6.1, "beta": 115.98}, "sites": [["Ag", "4c", 0.0936, 0, 0.2446], ["Y", "4c", 0.1212, 0.5959, 0.8726], ["Te", "4c", 0.1231, 0.5515, 0.3707], ["Te", "4c", 0.1326, 0.0897, 0.8336]], "relaxed_in": "r²SCAN+rVV10", "starting_structure": "a calculated one from the Alexandria database"}, "ground_state": {"method": "r²SCAN+rVV10", "program": "dft", "energy_above_hull_meV_per_atom": 60, "magnetic_order": "none"}, "notes_on_the_results": {"notes": ["By Löwdin's projections, Ag's d orbitals hold 9.90 electrons, and dxy + dx²−y² − (dxz + dyz)/2 − dz² is −0.01, with z along the axis of Vzz. These counts move charge from anions to cations, so they compare only between sites with like neighbours, and to about 0.03 electron. A positive imbalance makes Vzz more positive, but uneven p orbitals, which aren't counted, often outweigh it.", "Where the asymmetry is near 1, Vzz's sign and axis say little.", "The remaining notes are on the crystal's structure and ground state.", "Another structure of this formula, one from the Materials Project in space group P-42_1m, lies 58 meV per atom below the crystal."]}, "run_times": {"this_property": ["r²SCAN+rVV10 single point with electric field gradients (8 atoms, 200 k-points): 53 s on 4 vCPUs (Intel Xeon).", "r²SCAN+rVV10 single point (8 atoms, 200 k-points): 70 s on 4 vCPUs (Intel Xeon).", "Together these used 8.2 vCPU-minutes."]}}